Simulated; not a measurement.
{"formula": "Ca2Au6Ge3", "space_group": "P-62m", "property": "electron–phonon coupling and superconductivity", "method": {"name": "Harmonic phonons and their coupling to the electrons by linear response in PBEsol, with spin–orbit coupling, and then the isotropic Eliashberg equations, with an assumed μ* of 0.13, the conventional value (arXiv:cond-mat/9604124), which we take at the phonons' root mean square energy", "program": "dft", "known_error": "In our tests on 11 heavy superconductors it gave 0.4 to 3.4 times the measured transition temperatures, and typically 0.8 times."}, "notes": ["The mesh of phonons stands for a supercell 13 Å wide. The electrons' smearing of 0.4 eV, with which the phonons were calculated, can hide a weak charge-density wave. For the sums over the Fermi surface, the phonons and their coupling were interpolated onto a much denser mesh.", "Our own script gets the gap at 0 K, which is Δ and not 2Δ, from the isotropic transition by Mitrović's fit, the coherence length from that gap, and the penetration depth from λ and the plasma energy, as means over directions for a crystal without defects.", "It's in PBEsol since we don't run r²SCAN's linear response with spin–orbit coupling."], "caution": "Some of these results are doubtful; see the notes after them.", "values": {"electron_phonon_coupling_lambda": 0.67, "lambda_by_the_element_that_moves": {"Ca": 0.05, "Au": 0.51, "Ge": 0.11}, "three_lowest_branches_share_of_lambda_percent": 27, "most_strongly_coupled_share_of_the_zone_that_gives_half_of_lambda_percent": 39, "superconducting_temperature_K": 1.6, "superconducting_temperature_at_other_mu_star_K": {"0.10": 2.2, "0.16": 1.1}, "superconducting_temperature_anisotropic_K": 1.6, "superconducting_temperature_by_mcmillans_formula_K": 1.8, "superconducting_temperature_by_allen_and_dynes_formula_K": 1.9, "superconducting_gap_meV": 0.24, "gap_spread_percent": 21, "london_penetration_depth_nm": 74, "coherence_length_nm": 260, "sommerfeld_coefficient_with_phonon_enhancement_mJ_per_K2_per_mol_of_formula_units": 15, "states_of_both_spins_at_fermi_level_per_eV_per_atom": 0.35, "plasma_energy_eV": 3.4, "root_mean_square_fermi_speed_1e6_m_per_s": 0.51, "coupling_weighted_logarithmic_mean_phonon_energy_meV": 6.7, "coupling_weighted_root_mean_square_phonon_energy_meV": 11, "lambda_times_mean_square_phonon_energy_meV2": 76, "phonon_energy_below_which_half_of_lambda_lies_meV": 6.0, "highest_phonon_energy_meV": 29}, "structure": {"cell": {"a": 7.697, "c": 4.44}, "sites": [["Ca", "2c", "1/3", "2/3", 0], ["Au", "3f", 0.2122, 0, 0], ["Au", "3g", 0.6867, 0, 0.5], ["Ge", "3g", 0.3643, 0, 0.5]], "relaxed_in": "r²SCAN", "starting_structure": "a calculated one from the Alexandria database"}, "ground_state": {"method": "r²SCAN", "program": "dft", "energy_above_hull_meV_per_atom": 26, "magnetic_order": "none"}, "notes_on_the_results": {"notes": ["The values aren't for the structure given, but for the one to which it relaxes again in PBEsol without spin–orbit coupling, where its volume is 2.8% smaller.", "The density of states is averaged over much less than 0.1 eV, and a mean over that range differs from it.", "The anisotropic transition temperature is from equations that let the gap vary over the Fermi surface, and follow the density of states away from the Fermi level. At a quarter of that temperature, the middle 90% of the states at the Fermi level have gaps of 0.23 to 0.28 meV, a spread of 21% of their mean.", "With an eighth of the points on the mesh for the Fermi surface, λ comes out within 1%, and the transition within 0.1 K. The density of states on the mesh for the Fermi surface is 6% above the converged one, so λ is probably about as much too high. The figure that is given for the states at the Fermi level is the converged one, and not the mesh's. There were 2 runs, in which the phonons' mesh, the k-points and the Fermi surface's mesh stood for supercells of the following widths. At 13, 39 and 105 Å, the Fermi surface wasn't well resolved, and λ was 0.67. The run at 13, 39 and 158 Å gave this result. The phonons' own mesh wasn't refined. At q = (0, 0, 0.5) and q = (0.5, 0, 0.5) in the reciprocal axes of the cell that is given, where a distortion would double the primitive cell, the phonons are merely interpolated, so an instability there could be missed."]}, "run_times": {"this_property": ["PBEsol single point, 2 runs (11 atoms): 12 s (45 k-points) and 36 s (539 k-points) on 4 vCPUs (Intel Xeon).", "PBEsol relaxation (11 atoms, 225 k-points, 6 steps): 51 s on 4 vCPUs (Intel Xeon).", "PBEsol+SOC DFPT electron–phonon coupling with its ground state, Boltzmann resistivity and Eliashberg equations, 2 runs (11 atoms, 324 k-points, 12-point q-mesh): 66 min (6,144-point fine k- and q-mesh) and 89 min (20,736-point fine k- and q-mesh) on 60 vCPUs (Intel Xeon).", "Together these used 155 vCPU-hours."]}}